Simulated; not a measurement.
{"formula": "Tl3ErTm2Te6", "space_group": "C2/m", "property": "refractive index and optical absorption", "method": {"name": "r²SCAN+rVV10 by independent particles, moved to HSE06's gap, without excitons, local fields, phonons or spin–orbit coupling", "program": "our DFT code", "known_error": "We have no test with 4f electrons held in the core, and in our tests on 54 other crystals with direct gaps over 1.2 eV, it missed the refractive index measured below the gap by 3% on average."}, "notes": ["The onsets share the error of HSE06's gap. In our tests on six semiconductors with 4f electrons in the core, HSE06's gap was narrower than the measured one, mostly an edge of absorption, by 0.35 eV on average and by up to 0.6.", "Coordinates of k are in the reciprocal axes of the conventional cell.", "The remaining notes are on the crystal's structure and ground state.", "Er and Tm are calculated as trivalent, with their 4f electrons held in the core, so those moments and levels are left out. Their PAW files are pslibrary's, regenerated with an added f projector that was set by agreement with VASP.", "Tm's empty 4f level may really lie below the conduction band, and narrow the gap.", "Without spin–orbit coupling, a narrow gap in r²SCAN+rVV10 of a compound of Sb, Te, Hg or Tl can be too wide as well as too narrow.", "With spin–orbit coupling a gap in r²SCAN+rVV10 is usually too narrow, so it needn't be nearer the real one than the gap without.", "The ground state's values with spin–orbit coupling are our DFT code's without it, plus the changes that VASP finds in r²SCAN, since our DFT code can't add it with our PAW files that hold 4f electrons in the core."], "caution": "Some of these results are doubtful; see the notes after them.", "structure": {"cell": {"a": 7.552, "b": 13.079, "c": 8.475, "beta": 107.28}, "sites": [["Tl", "2a", 0, 0, 0], ["Tl", "4g", 0, 0.3337, 0], ["Er", "2d", 0, 0.5, 0.5], ["Tm", "4h", 0, 0.1667, 0.5], ["Te", "4i", 0.2364, 0, 0.7121], ["Te", "8j", 0.238, 0.3328, 0.7125]], "relaxed_in": "r²SCAN+rVV10", "starting_structure": "a calculated one from the Alexandria database"}, "values": {"refractive_index_at_long_wavelengths": 3.0, "electronic_permittivity": 9.02, "refractive_index_at_589_nm": 3.46, "refractive_index_at_589_nm_by_polarisation": {"along a": 3.43, "along b": 3.43, "perpendicular to the ab plane": 3.53}, "birefringence_at_long_wavelengths": 0.094, "birefringence_at_589_nm": 0.099, "abbe_number": null, "onset_of_direct_absorption_at_1_per_μm_eV": 2.45, "onset_above_band_gap_eV": 1.48, "onset_of_direct_absorption_at_10_per_μm_eV": 2.94, "direct_absorption_at_589_nm_per_μm": 0.028, "efficiency_of_an_ideal_solar_cell_0.5_μm_thick_by_direct_absorption_percent": 4.4}, "ground_state": {"method": "r²SCAN+rVV10", "program": "our DFT code", "energy_above_hull_meV_per_atom": 0, "magnetic_order_without_4f_moments": "none"}, "notes_on_the_results": {"notes": ["Every transition is moved up by 0.21 eV, which makes the least direct gap 1.49 eV, as in HSE06. The band gap in HSE06 is 0.97 eV, and without phonons nothing is absorbed between the two.", "The transition across r²SCAN+rVV10's least direct gap, at a point near k = (0, 0.1, 0.5), is forbidden or nearly so: its Kane energy 2|p|²/m is under 0.01 eV. The first transition at that point whose mean Kane energy is 1 eV or more lies 1.47 eV higher.", "Direct absorption that is under 1 per μm, but can still matter in a thick piece, begins at the least direct gap of 1.49 eV.", "The polarisations' onsets lie close together: their spread, from where one reaches 1 per μm to where all do, is 0.03 eV.", "Up to 8 eV, the mean ε₂, smoothed by 0.1 eV, has peaks of 16 at 3.2 eV and 21 at 4.2 eV.", "Light of 589 nm lies above the direct gap, so the index there is the real part of a complex one, which we haven't tested and which can change fast with the wavelength. The mean index rises by 0.5702 from 656 to 486 nm, for an Abbe number of 4.3, which doesn't count, since the crystal absorbs at or near those wavelengths.", "Sunlight (AM1.5G) offers 50.1 mA/cm² above the band gap of 0.97 eV, of which a film 500 nm thick on a mirror, with no reflection at its front, absorbs 7.6 by direct transitions. With only the radiative loss of a perfect absorber with that gap, a film's efficiency would be 4.4%. With so indirect a gap a real film also absorbs with a phonon's help, as silicon does, and could be far more efficient.", "If p, d or f levels of Tl and Te form a band edge, spin–orbit coupling mixes them, which can brighten a weak or forbidden transition, though not one that parity forbids. The 4f electrons of Er and Tm are held in the core, so every transition from or to them is missing, and the real crystal can absorb light below these onsets.", "Spin–orbit coupling, which is left out, narrows the least direct gap by an estimated 0.26 eV, and may move the onsets by as much. The absorption at 589 nm could then be much stronger.", "The remaining notes are on the crystal's structure and ground state.", "The ground state's band edges weren't searched for again with spin–orbit coupling, so its gap with that may be too wide."]}, "run_times": {"this_property": ["Our DFT code, HSE06 single point with band energies (12 atoms, 36 k-points, bands at 8 k-points): 14 min on 16 vCPUs (Intel Xeon).", "Our DFT code, r²SCAN+rVV10 single point with independent-particle optics (12 atoms, 100 k-points, 168 bands, k·p interpolation between the k-points): 63 s on 16 vCPUs (Intel Xeon).", "Our DFT code, r²SCAN+rVV10 single point with independent-particle optics (12 atoms, 100 k-points, 1 k-point for the optics, 36 empty bands): 35 s on 16 vCPUs (Intel Xeon).", "Together these used 4.3 vCPU-hours."]}}